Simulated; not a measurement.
{"formula": "Ba3Pd2Au2Ge4", "space_group": "Immm", "property": "relaxed structure and formation energy", "method": {"name": "r²SCAN", "program": "dft", "known_error": "On alloys and other crystals with few anions or none in our tests, it missed measured formation enthalpies by 0.05 eV per atom and volumes by 1.5% on average. Its competing phases and elements may have used any of our builds. Put on one zero, their energies agreed within 0.13 meV per atom in nine of ten, but about one magnetic run in fifty ended in another state."}, "notes": ["A learned potential took the relaxation's first steps, and DFT finished it. No distortion of lower symmetry was looked for, except any that an order of spins or orbitals brings, so the crystal may be unstable against one.", "The values with spin–orbit coupling rest on a further run, with no atom moved. All the others leave it out.", "The hull is built from a list of measured and predicted phases of these elements, in the same method. Most of those were relaxed by a learned potential and then loosely by DFT, which in a few left the potential's cell as it was.", "In our tests the cohesive energies of 22 transition metals missed by 0.4 eV per atom on average, and a compound carries its elements' errors in proportion.", "The states at the Fermi level are averaged over about 0.1 eV.", "A label such as Ba1 counts that element's sites, in the structure's order.", "The formation energy is relative to bcc Ba, fcc Pd (ferromagnetic in r²SCAN, unlike the real metal; the moments lower that metal by about 10 meV per Pd atom), fcc Au and diamond Ge.", "Our list of phases has no other structure of this formula, so none was compared."], "structure": {"cell": {"a": 4.579, "b": 4.699, "c": 25.398}, "sites": [["Ba", "2a", 0, 0, 0], ["Ba", "4j", 0.5, 0, 0.1492], ["Pd", "4i", 0, 0, 0.2482], ["Au", "4j", 0.5, 0, 0.3985], ["Ge", "4i", 0, 0, 0.4505], ["Ge", "4j", 0.5, 0, 0.2922]], "relaxed_in": "r²SCAN", "before_relaxation": {"source": "a calculated one from the Open Quantum Materials Database", "space_group": "Immm", "cell": {"a": 4.604, "b": 4.686, "c": 25.928}, "sites": [["Ba", "2a", 0, 0, 0], ["Ba", "4j", 0.5, 0, 0.1494], ["Pd", "4i", 0, 0, 0.2488], ["Au", "4j", 0.5, 0, 0.3992], ["Ge", "4i", 0, 0, 0.4512], ["Ge", "4j", 0.5, 0, 0.2934]]}}, "values": {"formation_energy_eV_per_atom": -0.716, "energy_above_hull_meV_per_atom": 24, "cohesive_energy_eV_per_atom": 4.05, "band_gap_eV": 0.0, "states_at_fermi_level_per_eV_per_atom": 0.69, "unenhanced_sommerfeld_coefficient_mJ_per_K2_per_mol_of_atoms": 1.62, "density_g_per_cm3": 7.96, "volume_Å3_per_atom": 24.84, "magnetic_order": "none", "formation_energy_with_spin_orbit_eV_per_atom": -0.72, "band_gap_with_spin_orbit_eV": 0.0, "states_at_fermi_level_with_spin_orbit_per_eV_per_atom": 0.68, "dimensions_of_bonding": 3, "is_polar": false, "nearest_neighbours_Å": {"Ge–Ge": 2.51, "Pd–Ge": 2.55, "Au–Ge": 2.64, "Ba–Pd": 3.4, "Ba–Au": 3.49}, "neighbours": {"Ba1": "4 Au at 3.49 Å and 8 Ge at 3.51 Å", "Ba2": "4 Pd (2 at 3.40 and 2 at 3.51 Å), 7 Ge (2 at 3.45, 4 at 3.60 and 1 at 3.63 Å) and 4 Au at 3.50 Å", "Pd": "4 Ge (2 at 2.55 and 2 at 2.56 Å), 4 Pd at 3.28 Å and 4 Ba (2 at 3.40 and 2 at 3.51 Å)", "Au": "3 Ge (2 at 2.64 and 1 at 2.70 Å) and 6 Ba (2 at 3.49 and 4 at 3.50 Å)", "Ge1": "1 Ge at 2.51 Å, 2 Au at 2.64 Å and 6 Ba (2 at 3.45 and 4 at 3.51 Å)", "Ge2": "4 Pd (2 at 2.55 and 2 at 2.56 Å), 1 Au at 2.70 Å and 5 Ba (4 at 3.60 and 1 at 3.63 Å)"}, "lowest_mixture_of_other_formulas": [{"formula": "BaPd2Ge2", "space_group": "Cmcm", "share_of_atoms": 0.455, "formation_energy_eV_per_atom": -0.717, "structure_is_from": "Alexandria"}, {"formula": "Ba2AuGe3", "space_group": "Fmmm", "share_of_atoms": 0.364, "formation_energy_eV_per_atom": -0.731, "structure_is_from": "OQMD"}, {"formula": "BaAu2", "space_group": "P6/mmm", "share_of_atoms": 0.182, "formation_energy_eV_per_atom": -0.816, "structure_is_from": "the Materials Project"}], "energy_above_that_mixture_meV_per_atom": 24}, "notes_on_the_results": {"notes": ["The relaxed crystal is itself among the listed phases, one from OQMD.", "No lower state came from starting with parallel spins."]}, "run_times": {"relaxation_and_ground_state": ["The learned potential PET-MAD, first guess at the structure, which DFT may not use (11 atoms): 16 s on 4 vCPUs (AMD EPYC).", "r²SCAN single point, 5 runs (11 atoms): from 15 s (120 k-points, light settings) to 40 s (324 k-points) on 4 vCPUs (AMD EPYC), summing to 2.2 min.", "r²SCAN relaxation (11 atoms, 128 k-points, 5 steps): 15 s on 16 vCPUs (AMD EPYC).", "r²SCAN single point with band energies (11 atoms, 200 k-points, bands at 147 k-points): 21 s on 16 vCPUs (AMD EPYC).", "r²SCAN single point with density of states (11 atoms, 144 k-points, 1,152-point k-mesh for the density of states): 20 s on 16 vCPUs (AMD EPYC).", "r²SCAN+SOC single point with density of states (11 atoms, 144 k-points, 1,152-point k-mesh for the density of states): 64 s on 16 vCPUs (AMD EPYC).", "Together these used 42 vCPU-minutes."]}}